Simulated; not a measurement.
{"formula": "Y3Ir2Ga7", "space_group": "Cmmm", "property": "plasma frequency and Fermi velocity", "method": {"name": "r²SCAN", "program": "Our DFT code and BoltzTraP2 26.3.1", "known_error": "In our tests on 28 metals, its plasma frequencies missed the measured ones by 13% in the median and were mostly too high, most of all in the magnets Fe and FeSn, at 1.7 and 2.6 times the measured."}, "notes": ["BoltzTraP2 interpolated the bands from 1169 irreducible k-points. The sums over the Fermi surface are at 300 K, without spin–orbit coupling. The plasma frequency is Drude's, unscreened. All electrons are taken to have one mean free path λ, which isn't calculated. Correlations that make electrons heavier are left out."], "structure": {"cell": {"a": 4.184, "b": 26.348, "c": 4.206}, "sites": [["Y", "2a", 0, 0, 0], ["Y", "4j", 0, 0.3192, 0.5], ["Ir", "4i", 0, 0.1308, 0], ["Ga", "2c", 0.5, 0, 0.5], ["Ga", "4i", 0, 0.2237, 0], ["Ga", "4i", 0, 0.4178, 0], ["Ga", "4j", 0, 0.0824, 0.5]], "relaxed_in": "r²SCAN", "starting_structure": "a calculated one from the Alexandria database"}, "values": {"plasma_frequency_eV": 4.32, "rms_fermi_velocity_1e5_m_per_s": 5.57, "resistivity_times_mean_free_path_1e-16_ohm_m2": 15.8, "lowest_plasma_frequency_eV": 2.11, "highest_plasma_frequency_eV": 5.15, "resistivity_times_mean_free_path_along_best_axis_1e-16_ohm_m2": 11.2, "resistivity_times_mean_free_path_along_worst_axis_1e-16_ohm_m2": 60.3}, "ground_state": {"method": "r²SCAN", "program": "our DFT code", "energy_above_hull_meV_per_atom": 47, "magnetic_order": "none"}, "repeats": [{"of": "a sum over the Fermi surface", "report": ["Fermi surface at 300 K, on the structure that our DFT code relaxed, by BoltzTraP2 on VASP's bands in r²SCAN without spin–orbit coupling.", "The plasma frequency is 5.15 eV along a, 5.00 along c and 2.12 along b, with a root mean square of 4.32. The root-mean-square velocity is 5.58 × 10⁵ m/s. On its own k-mesh and at 300 K, this sum has 0.44 states per eV and atom at the Fermi level.", "With one mean free path for all electrons, the resistivity times that path is 11.2 × 10⁻¹⁶ Ω m² along a, 11.9 along c and 60.0 along b, with a harmonic mean of 15.8.", "Each run chooses its own uniform k-mesh, which here has 7,680 points, so part of any difference from another run may be the mesh's."], "run_times": {"this_calculation": ["BoltzTraP2, band interpolation and Boltzmann transport, 4 runs (12 atoms, 9 bands): from 4 s (85 irreducible k-points) to 8 s (1,169 irreducible k-points) on 4 vCPUs, summing to 21 s."]}}], "notes_on_the_results": {"notes": ["The plasma frequency is 5.15 eV along a, 5.00 along c and 2.11 along b, with a root mean square of 4.32. On their own k-mesh, these sums have 0.44 states per eV and atom at the Fermi level.", "The resistivity times λ is 11.2 × 10⁻¹⁶ Ω m² along a, 11.9 along c and 60.3 along b, with a harmonic mean of 15.8."]}, "run_times": {"this_property": ["Our DFT code, r²SCAN single point with band energies, 7 runs (12 atoms, 200 k-points): from 8 s (bands at 85 k-points) to 46 s (bands at 1,169 k-points) on 16 vCPUs (AMD EPYC), summing to 2.8 min.", "BoltzTraP2, band interpolation and Boltzmann transport, 4 runs (12 atoms): from 4 s (10 bands, 85 irreducible k-points) to 9 s (10 bands, 1,169 irreducible k-points) on 4 vCPUs (Intel Xeon), summing to 22 s.", "Together these used 45 vCPU-minutes."]}}